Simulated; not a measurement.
{"formula": "BiScNpO6", "space_group": "P-31c", "property": "band gap", "method": {"name": "HSE06, without phonons or spin–orbit coupling", "program": "dft", "known_error": "We have no test on such magnets, and in our tests on four magnetic dioxides of actinides HSE06 missed the measured gap by 0.3 eV on average."}, "notes": ["The least direct gap is taken within one spin.", "Spin–orbit coupling, which is left out, splits a partly filled f shell, and may change this gap markedly.", "The remaining notes are on the crystal's structure and ground state.", "A partly filled 5f shell has several states in r²SCAN, and a calculation can end in one that is up to 0.1 eV per atom above the lowest, with another gap and another ranking of the magnetic orders.", "The ground state's moments on neptunium are the spins alone, without the orbital moments that spin–orbit coupling brings. The real moments on neptunium, and their order, may be quite different, or they may vanish.", "r²SCAN puts the filled 5f levels of neptunium too high and the empty ones too low, so the real gap may be much wider than r²SCAN's, as it was by 1.5 to 2 eV in our tests of three dioxides.", "r²SCAN can choose the wrong magnetic order, or give one to a crystal that really has none."], "caution": "The crystal's structure or ground state is in some doubt; see the notes after the results.", "structure": {"cell": {"a": 5.547, "c": 9.688}, "sites": [["Bi", "2b", 0, 0, 0], ["Sc", "2c", "1/3", "2/3", 0.25], ["Np", "2d", "2/3", "1/3", 0.25], ["O", "12i", 0.0067, 0.3601, 0.6383]], "relaxed_in": "r²SCAN", "starting_structure": "a calculated one from the Alexandria database"}, "values": {"band_gap_eV": 2.83, "gap_type": "between opposite spins", "valence_top_at": "Γ", "conduction_bottom_at": "Γ", "least_direct_gap_eV": 2.86, "least_direct_gap_at": "Γ", "band_gap_with_spin_orbit_eV": null}, "ground_state": {"method": "r²SCAN", "program": "dft", "energy_above_hull_meV_per_atom": 51, "band_gap_eV": 1.85, "band_gap_with_spin_orbit_eV": 1.64, "magnetic_order": "ferromagnetic", "kind_of_order_is_decided_in_this_method": false}, "notes_on_the_results": {"notes": ["The valence top is in the minority spin, and the conduction bottom in the other.", "HSE06 with spin–orbit coupling isn't set up here for magnets. The change that the coupling makes in r²SCAN would leave a gap of 2.62 eV, but what it does to this partly filled shell there needn't hold in HSE06.", "The remaining notes are on the crystal's structure and ground state.", "The magnetic order is undecided, since the lowest states are too close to rank with confidence.", "The gap depends on the order: in r²SCAN and on the same k-points, another state, with opposed spins and no net moment, has a gap that is 0.08 eV wider."]}, "run_times": {"this_property": ["HSE06 single point with band energies, 2 runs (18 atoms, 48 k-points, bands at 2 k-points, spin-polarised): 2.0 to 3.3 min each on 16 vCPUs (Intel Xeon).", "PBEsol+U single point, 2 runs (18 atoms, 12 k-points, spin-polarised): 19 to 20 s each on 4 vCPUs (Intel Xeon).", "PBEsol+U search for the lowest filling of the orbitals (18 atoms, 12 k-points, spin-polarised, light settings): 2.6 min on 4 vCPUs (Intel Xeon).", "Together these used 98 vCPU-minutes."]}}